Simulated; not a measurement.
{"formula": "Hf4CoN2", "space_group": "Cmcm", "property": "electric field gradients and quadrupole couplings", "method": {"name": "r²SCAN", "program": "dft", "known_error": "In our tests on 74 crystals, none a known magnet or with a U, 83 quadrupole couplings lay typically 10% from the measured ones, but small ones can be far off, and in four salts with nearly degenerate d orbitals Fe's Mössbauer splittings were mostly 1.6 to 3 times too large."}, "notes": ["The gradients are for atoms at rest. Vzz is the tensor's principal value of largest size. A coupling is the size of eQVzz/h, for the isotope's tabulated quadrupole moment Q (Stone, IAEA, INDC(NDS)-0833, 2021). A site's number counts its element's sites in the structure's order.", "Spin–orbit coupling is left out, which can move the gradients at and beside Hf. In our tests it moved some heavy elements' by next to nothing, and Bi's in Bi₂Se₃ by over half.", "The gradients are those of the magnetic state, whose order, uneven filling of the orbitals or slight distortion can give a site a gradient or an asymmetry that the structure's symmetry forbids. Where it makes a site's atoms differ, the largest is given. An NQR line leaves out the hyperfine field of that order, which would split it.", "The remaining notes are on the crystal's structure and ground state.", "r²SCAN can give a metal moments that are too large, or that the real one lacks, and can choose the wrong order."], "caution": "Some of these results are doubtful; see the notes after them.", "values": {"sites": {"Hf1": {"Vzz_1e21_V_per_m2": 7.06, "asymmetry": 0.48, "isotope": "177Hf", "quadrupole_coupling_size_MHz": 575, "highest_NQR_line_MHz": 120}, "Hf2": {"Vzz_1e21_V_per_m2": -8.02, "asymmetry": 0.4, "isotope": "177Hf", "quadrupole_coupling_size_MHz": 653, "highest_NQR_line_MHz": 138}, "Hf3": {"Vzz_1e21_V_per_m2": -8.11, "asymmetry": 0.83, "isotope": "177Hf", "quadrupole_coupling_size_MHz": 661, "highest_NQR_line_MHz": 131}, "Co": {"Vzz_1e21_V_per_m2": 7.94, "asymmetry": 0.32, "Vzz_axis": "along a", "isotope": "59Co", "quadrupole_coupling_size_MHz": 80.7, "highest_NQR_line_MHz": 17.1}, "N": {"Vzz_1e21_V_per_m2": -0.33, "asymmetry": 0.74, "isotope": "14N", "quadrupole_coupling_size_MHz": 0.161, "highest_NQR_line_MHz": 0.151}}}, "structure": {"cell": {"a": 3.227, "b": 10.876, "c": 11.48}, "sites": [["Hf", "4a", 0, 0, 0], ["Hf", "4c", 0, 0.4325, 0.25], ["Hf", "8f", 0, 0.2693, 0.6128], ["Co", "4c", 0, 0.1117, 0.25], ["N", "8f", 0, 0.3658, 0.0586]], "relaxed_in": "r²SCAN", "starting_structure": "a calculated one from the Alexandria database"}, "ground_state": {"method": "r²SCAN", "program": "dft", "energy_above_hull_meV_per_atom": 0, "magnetic_order": "antiferromagnetic", "kind_of_order_is_decided_in_this_method": false}, "notes_on_the_results": {"notes": ["By Löwdin's projections, Co's d orbitals hold 7.83 electrons, and dxy + dx²−y² − (dxz + dyz)/2 − dz² is +0.09, with z along the axis of Vzz. These counts move charge from anions to cations, so they compare only between sites with like neighbours, and to about 0.03 electron. A positive imbalance makes Vzz more positive, but uneven p orbitals, which aren't counted, often outweigh it.", "At Hf1, Hf2, Hf3 and N, a coarser mesh of k-points may change the gradient by up to a quarter, or by 0.04 × 10²¹ V/m² where it is small.", "Where the asymmetry is near 1, Vzz's sign and axis say little.", "The remaining notes are on the crystal's structure and ground state.", "The magnetic order is undecided, since the lowest states are too close to rank with confidence."]}, "run_times": {"this_property": ["r²SCAN single point with electric field gradients, 2 runs (28 atoms, spin-polarised): 3.5 min (132 k-points) and 4.9 min (256 k-points) on 16 vCPUs (AMD EPYC).", "r²SCAN single point (28 atoms, 288 k-points, spin-polarised): 7.8 min on 16 vCPUs (AMD EPYC).", "Together these used 4.3 vCPU-hours."]}}